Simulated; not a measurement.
{"formula": "Sr8PtAg2", "space_group": "C2/m", "property": "plasma frequency and Fermi velocity", "method": {"name": "r²SCAN", "program": "The DFT code and BoltzTraP2 26.3.1", "known_error": "In our tests on 28 metals, its plasma frequencies missed the measured ones by 13% in the median and were mostly too high, most of all in the magnets Fe and FeSn, at 1.7 and 2.6 times the measured."}, "notes": ["BoltzTraP2 interpolated the bands from 2480 irreducible k-points. The sums over the Fermi surface are at 300 K, without spin–orbit coupling. The plasma frequency is Drude's, unscreened. All electrons are taken to have one mean free path λ, which isn't calculated. Correlations that make electrons heavier are left out."], "values": {"plasma_frequency_eV": 2.17, "rms_fermi_velocity_1e5_m_per_s": 3.2, "resistivity_times_mean_free_path_1e-16_ohm_m2": 36.4, "lowest_plasma_frequency_eV": 1.86, "highest_plasma_frequency_eV": 2.48, "resistivity_times_mean_free_path_along_best_axis_1e-16_ohm_m2": 29.3, "resistivity_times_mean_free_path_along_worst_axis_1e-16_ohm_m2": 43.8}, "structure": {"cell": {"a": 13.667, "b": 9.877, "c": 7.441, "beta": 108.04}, "sites": [["Sr", "4i", 0.1317, 0, 0.751], ["Sr", "4i", 0.4182, 0, 0.2215], ["Sr", "8j", 0.1421, 0.203, 0.2456], ["Pt", "2a", 0, 0, 0], ["Ag", "4i", 0.3182, 0, 0.5645]], "relaxed_in": "r²SCAN", "starting_structure": "a calculated one from the Alexandria database"}, "ground_state": {"method": "r²SCAN", "program": "dft", "energy_above_hull_meV_per_atom": 39, "magnetic_order": "none"}, "notes_on_the_results": {"notes": ["The plasma frequency is 2.48 eV at 6° from c, 2.14 at 6° from the normal to the bc plane and 1.86 along b, with a root mean square of 2.17. On their own k-mesh, these sums have 0.76 states per eV and atom at the Fermi level.", "The resistivity times λ is 29.3 × 10⁻¹⁶ Ω m² at 8° from the normal to the ab plane, 39.3 at 8° from a and 43.8 along b, with a harmonic mean of 36.4."]}, "run_times": {"this_property": ["r²SCAN single point with band energies, 10 runs (11 atoms, 105 k-points): from 15 s (bands at 54 k-points) to 87 s (bands at 1,240 k-points) on 16 vCPUs (AMD EPYC), summing to 7.7 min.", "BoltzTraP2, band interpolation and Boltzmann transport, 5 runs (11 atoms, 7 bands): from 3 s (54 irreducible k-points) to 40 s (2,480 irreducible k-points) on 4 vCPUs (AMD EPYC), summing to 58 s.", "Together these used 2.1 vCPU-hours."]}}